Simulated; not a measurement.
{"formula": "LaSc2NiRh2Sn3", "space_group": "Amm2", "property": "plasma frequency and Fermi velocity", "method": {"name": "r²SCAN", "program": "The DFT code and BoltzTraP2 26.3.1", "known_error": "In our tests on 28 metals, its plasma frequencies missed the measured ones by 13% in the median and were mostly too high, most of all in the magnets Fe and FeSn, at 1.7 and 2.6 times the measured."}, "notes": ["BoltzTraP2 interpolated the bands from 502 irreducible k-points. The sums over the Fermi surface are at 300 K, without spin–orbit coupling. The plasma frequency is Drude's, unscreened. All electrons are taken to have one mean free path λ, which isn't calculated. Correlations that make electrons heavier are left out."], "values": {"plasma_frequency_eV": 3.1, "rms_fermi_velocity_1e5_m_per_s": 4.05, "resistivity_times_mean_free_path_1e-16_ohm_m2": 22.7, "lowest_plasma_frequency_eV": 2.13, "highest_plasma_frequency_eV": 4.35, "resistivity_times_mean_free_path_along_best_axis_1e-16_ohm_m2": 12.1, "resistivity_times_mean_free_path_along_worst_axis_1e-16_ohm_m2": 47.9}, "structure": {"cell": {"a": 3.671, "b": 12.952, "c": 7.508}, "sites": [["La", "2a", 0, 0, 0], ["Sc", "4d", 0, 0.2024, 0.3871], ["Ni", "2a", 0, 0, 0.5872], ["Rh", "4e", 0.5, 0.171, 0.0849], ["Sn", "2b", 0.5, 0, 0.3444], ["Sn", "4e", 0.5, 0.1342, 0.7089]], "relaxed_in": "r²SCAN", "starting_structure": "a calculated one from the Open Quantum Materials Database"}, "ground_state": {"method": "r²SCAN", "program": "dft", "energy_above_hull_meV_per_atom": 94, "magnetic_order": "none"}, "notes_on_the_results": {"notes": ["The plasma frequency is 4.35 eV along a, 2.30 along c and 2.13 along b, with a root mean square of 3.10. On their own k-mesh, these sums have 0.44 states per eV and atom at the Fermi level.", "The resistivity times λ is 12.1 × 10⁻¹⁶ Ω m² along a, 35.2 along c and 47.9 along b, with a harmonic mean of 22.7."]}, "run_times": {"this_property": ["r²SCAN single point with band energies (9 atoms, 256 k-points, bands at 80 k-points): 26 s on 4 vCPUs (AMD EPYC).", "r²SCAN single point with band energies, 4 runs (9 atoms, 256 k-points): from 16 s (bands at 205 k-points) to 32 s (bands at 320 k-points) on 16 vCPUs (AMD EPYC), summing to 95 s.", "BoltzTraP2, band interpolation and Boltzmann transport, 3 runs (9 atoms): from 3 s (5 bands, 80 irreducible k-points) to 5 s (6 bands, 502 irreducible k-points) on 4 vCPUs (AMD EPYC), summing to 13 s.", "Together these used 28 vCPU-minutes."]}}